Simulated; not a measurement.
{"formula": "RbHg2RuBr8", "space_group": "P-1", "property": "relaxed structure and formation energy", "method": {"name": "r²SCAN+rVV10", "program": "dft"}, "notes": ["The values with spin–orbit coupling rest on a further run, with no atom moved and the spins started along c. All the others leave it out.", "The hull is built from a list of measured and predicted phases of these elements, in the same method. Most of those were relaxed by a learned potential and then loosely by DFT, which in a few left the potential's cell as it was.", "In our tests the cohesive energies of 22 transition metals missed by 0.4 eV per atom on average, and a compound carries its elements' errors in proportion.", "A label such as Br1 counts that element's sites, in the structure's order.", "The formation energy is relative to bcc Rb, solid Hg, hcp Ru and solid Br₂.", "Our list of phases has no other structure of this formula, so none was compared.", "Without a U, the gap in r²SCAN+rVV10 of a compound with moments on an open d shell can be several times too narrow.", "The magnetic orders were compared without spin–orbit coupling, which is strong on Ru, and can change which is lowest.", "r²SCAN+rVV10 can choose the wrong magnetic order, or give one to a crystal that really has none."], "caution": "Some of these results are doubtful; see the notes after them.", "values": {"formation_energy_eV_per_atom": -0.735, "energy_above_hull_meV_per_atom": 19, "cohesive_energy_eV_per_atom": 2.47, "band_gap_eV": 0.61, "gap_is_direct": false, "least_direct_gap_eV": 0.66, "density_g_per_cm3": 5.59, "volume_Å3_per_atom": 30.38, "magnetic_order": "ferromagnetic", "kind_of_order_is_decided_in_this_method": false, "net_moment_μB_per_formula_unit": 1.0, "formation_energy_with_spin_orbit_eV_per_atom": -0.731, "band_gap_with_spin_orbit_eV": 0.6, "dimensions_of_bonding": 3, "is_polar": false, "nearest_neighbours_Å": {"Ru–Br": 2.49, "Hg–Br": 2.54, "Rb–Br": 3.48}, "neighbours": {"Rb": "12 Br at 3.48 to 4.29 Å [RbBr₁₂ cuboctahedron]", "Hg": "6 Br at 2.54 to 3.34 Å [distorted HgBr₆ trigonal prism; 1 more Br at 3.94 Å]", "Ru": "6 Br (2 at 2.49, 2 at 2.50 and 2 at 2.51 Å) [RuBr₆ octahedron]", "Br1": "1 Ru at 2.51 Å, 1 Hg at 2.82 Å (Ru–Br–Hg 104°) and 2 Rb at 3.48 and 4.29 Å", "Br2": "1 Ru at 2.50 Å, 2 Hg at 2.62 and 3.34 Å and 1 Rb at 3.72 Å", "Br3": "1 Ru at 2.49 Å, 1 Hg at 3.01 Å (Ru–Br–Hg 87°) and 1 Rb at 3.91 Å", "Br4": "2 Hg at 2.54 and 3.26 Å and 2 Rb at 3.55 and 3.93 Å"}, "shortest_distances_of_other_pairs_Å": {"Hg–Ru": 3.82}, "lowest_mixture_of_other_formulas": [{"formula": "HgBr2", "space_group": "Cmc2_1", "share_of_atoms": 0.5, "formation_energy_eV_per_atom": -0.542, "structure_is_from": "the Materials Project"}, {"formula": "Rb3Ru2Br9", "space_group": "P6_3/mmc", "share_of_atoms": 0.389, "formation_energy_eV_per_atom": -1.126, "structure_is_by_analogy": true}, {"formula": "RuBr3", "space_group": "Pmmn", "share_of_atoms": 0.111, "formation_energy_eV_per_atom": -0.405, "structure_is_from": "the Materials Project"}], "energy_above_that_mixture_meV_per_atom": 19}, "structure": {"cell": {"a": 6.689, "b": 6.824, "c": 8.518, "alpha": 70.95, "beta": 84.34, "gamma": 83.74}, "sites": [["Rb", "1a", 0, 0, 0], ["Hg", "2i", 0.5032, 0.4196, 0.267], ["Ru", "1g", 0, 0.5, 0.5], ["Br", "2i", 0.0837, 0.5151, 0.7766], ["Br", "2i", 0.2926, 0.7082, 0.3669], ["Br", "2i", 0.2188, 0.1716, 0.5368], ["Br", "2i", 0.5001, 0.8048, 0.919]], "relaxed_in": "r²SCAN+rVV10", "before_relaxation": {"source": "a calculated one from the Alexandria database", "space_group": "P-1", "cell": {"a": 6.897, "b": 7.426, "c": 9.14, "alpha": 69.87, "beta": 84.67, "gamma": 84.76}, "sites": [["Rb", "1a", 0, 0, 0], ["Hg", "2i", 0.4757, 0.4992, 0.2253], ["Ru", "1g", 0, 0.5, 0.5], ["Br", "2i", 0.1254, 0.4739, 0.7583], ["Br", "2i", 0.2351, 0.7516, 0.3549], ["Br", "2i", 0.2531, 0.2529, 0.4649], ["Br", "2i", 0.4657, 0.7776, 0.9297]]}}, "notes_on_the_results": {"notes": ["DFT reaches this structure both by itself and after a learned potential has taken the relaxation's first steps. No distortion of lower symmetry was looked for, except any that an order of spins or orbitals brings, so the crystal may be unstable against one.", "Another state ties with parallel spins, which are shown by convention.", "The lowest orders that were compared lie within 1 meV per magnetic atom of each other, so in this method the crystal would order only below about 10 K, if at all, unless other pairs of spins couple more strongly.", "The crystal's relaxation moved far from the starting structure.", "Through its 6 Br, Hg shares edges with 2 Hg and 2 Ru. Through its 6 Br, Ru shares edges with 4 Hg. That count leaves out Rb.", "The magnetic order is undecided, since the lowest states are too close to rank with confidence.", "The gap depends on the order: in r²SCAN+rVV10 and on the same k-points, another state, with opposed spins and no net moment, has a gap that is 0.06 eV wider.", "The band gap is indirect, from a point near k = (0.53, 0.25, 0.51) to the zone-boundary point k = (0, 0.5, 0.5). Both edges of the gap belong to the minority spin. The least direct gap within one spin lies at the zone-boundary point k = (0.5, 0, 0.5). Here k is in the reciprocal axes of the conventional cell."], "on_the_method": {"known_error": "On compounds with a large volume per atom in our tests, it missed measured formation enthalpies by 0.06 eV per atom and volumes by 1.7% on average. Its competing phases and elements may have used any of our builds. Put on one zero, their energies agreed within 0.13 meV per atom in nine of ten, but about one magnetic run in fifty ended in another state."}}, "run_times": {"relaxation_and_ground_state": ["The learned potential PET-MAD, first guess at the structure, which DFT may not use (12 atoms): 16 s on 4 vCPUs (Intel Xeon).", "r²SCAN+rVV10 single point, 24 runs (spin-polarised): from 9 s (12 atoms, 36 k-points, light settings) to 61 s (24 atoms, 60 k-points) on 16 vCPUs, summing to 8.4 min.", "r²SCAN+rVV10 single point (12 atoms, 36 k-points, light settings): 13 s on 4 vCPUs (Intel Xeon).", "r²SCAN+rVV10 relaxation, 3 runs (12 atoms, spin-polarised): from 17 s (32 k-points, 2 steps) to 42 s (60 k-points, 7 steps) on 16 vCPUs (Intel Xeon), summing to 93 s.", "r²SCAN+rVV10 single point with band energies, 4 runs (12 atoms, spin-polarised): from 7 s (36 k-points, bands at 19 k-points) to 55 s (120 k-points, bands at 52 k-points) on 16 vCPUs, summing to 2.5 min.", "r²SCAN+rVV10+SOC single point with band energies (12 atoms, 36 k-points, bands at 19 k-points): 37 s on 16 vCPUs (Intel Xeon).", "Together these used 3.5 vCPU-hours."]}}